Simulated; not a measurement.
{"formula": "Y2Al2Sn", "space_group": "P4/mbm", "property": "relaxed structure and formation energy", "method": {"name": "r²SCAN", "program": "dft", "known_error": "On alloys and other crystals with few anions or none in our tests, it missed measured formation enthalpies by 0.05 eV per atom and volumes by 1.5% on average. Its competing phases and elements may have used any of our builds. Put on one zero, their energies agreed within 0.13 meV per atom in nine of ten, but about one magnetic run in fifty ended in another state."}, "notes": ["A learned potential took the relaxation's first steps, and DFT finished it. No distortion of lower symmetry was looked for, except any that an order of spins or orbitals brings, so the crystal may be unstable against one.", "The values with spin–orbit coupling rest on a further run, with no atom moved. All the others leave it out.", "The hull is built from a list of measured and predicted phases of these elements, in the same method. Most of those were relaxed by a learned potential and then loosely by DFT, which in a few left the potential's cell as it was.", "In our tests the cohesive energies of 22 transition metals missed by 0.4 eV per atom on average, and a compound carries its elements' errors in proportion.", "The states at the Fermi level are averaged over about 0.1 eV.", "The formation energy is relative to hcp Y (ferromagnetic in r²SCAN, unlike the real metal; the moments lower that metal by about 40 meV per Y atom), fcc Al and grey Sn.", "Our list of phases has no other structure of this formula, so none was compared.", "r²SCAN puts grey tin, the reference for Sn, about 0.1 eV per atom too far below white tin, the metal (against the real difference in Mehl et al., arXiv:2010.07168). So a metal's formation energy can be about 0.1 eV too high for each Sn atom, as our fit to measured intermetallics also finds, with a wide scatter. That changes its energy above the hull only where elemental Sn is a competing phase."], "structure": {"cell": {"a": 7.249, "c": 4.507}, "sites": [["Y", "4g", 0.1716, 0.6716, 0], ["Al", "4h", 0.3754, 0.8754, 0.5], ["Sn", "2b", 0, 0, 0.5]], "relaxed_in": "r²SCAN", "before_relaxation": {"source": "a calculated one from the Alexandria database", "space_group": "P4/mbm", "cell": {"a": 7.272, "c": 4.503}, "sites": [["Y", "4g", 0.1716, 0.6716, 0], ["Al", "4h", 0.3751, 0.8751, 0.5], ["Sn", "2b", 0, 0, 0.5]]}}, "values": {"formation_energy_eV_per_atom": -0.576, "energy_above_hull_meV_per_atom": 114, "cohesive_energy_eV_per_atom": 4.31, "band_gap_eV": 0.0, "states_at_fermi_level_per_eV_per_atom": 0.32, "unenhanced_sommerfeld_coefficient_mJ_per_K2_per_mol_of_atoms": 0.76, "density_g_per_cm3": 4.92, "volume_Å3_per_atom": 23.68, "magnetic_order": "none", "formation_energy_with_spin_orbit_eV_per_atom": -0.576, "band_gap_with_spin_orbit_eV": 0.0, "states_at_fermi_level_with_spin_orbit_per_eV_per_atom": 0.32, "dimensions_of_bonding": 3, "is_polar": false, "nearest_neighbours_Å": {"Al–Al": 2.55, "Al–Sn": 2.87, "Y–Al": 3.07}, "neighbours": {"Y": "6 Al (2 at 3.07 and 4 at 3.13 Å), 4 Sn at 3.51 Å and 5 Y (1 at 3.52 and 4 at 3.80 Å)", "Al": "1 Al at 2.55 Å, 2 Sn at 2.87 Å and 6 Y (2 at 3.07 and 4 at 3.13 Å)", "Sn": "4 Al at 2.87 Å and 8 Y at 3.51 Å [cuboctahedron]"}, "lowest_mixture_of_other_formulas": [{"formula": "YAl2", "space_group": "Fd-3m", "share_of_atoms": 0.6, "formation_energy_eV_per_atom": -0.581, "structure_is_from": "the Materials Project"}, {"formula": "YSn", "space_group": "Cmcm", "share_of_atoms": 0.4, "formation_energy_eV_per_atom": -0.853, "structure_is_by_analogy": true}], "energy_above_that_mixture_meV_per_atom": 114}, "notes_on_the_results": {"notes": ["No lower state came from starting with parallel spins."]}, "run_times": {"relaxation_and_ground_state": ["The learned potential PET-MAD, first guess at the structure, which DFT may not use (10 atoms): 10 s on 4 vCPUs (Intel Xeon).", "r²SCAN single point, 5 runs (10 atoms): from 8 s (128 k-points, light settings) to 20 s (350 k-points) on 4 vCPUs (Intel Xeon), summing to 68 s.", "r²SCAN relaxation (10 atoms, 160 k-points, 5 steps): 10 s on 16 vCPUs (Intel Xeon).", "r²SCAN single point with band energies (10 atoms, 180 k-points, bands at 118 k-points): 13 s on 16 vCPUs (Intel Xeon).", "r²SCAN single point with density of states (10 atoms, 108 k-points, 864-point k-mesh for the density of states): 18 s on 4 vCPUs (Intel Xeon).", "r²SCAN+SOC single point with density of states (10 atoms, 108 k-points, 864-point k-mesh for the density of states): 21 s on 16 vCPUs (Intel Xeon).", "Together these used 18 vCPU-minutes."]}}